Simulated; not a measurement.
{"formula": "NbCu2", "space_group": "P6/mmm", "property": "orbital make-up of the electronic states", "method": {"name": "r²SCAN, with Löwdin's projections of the states", "program": "our DFT code", "known_error": "In our tests on 61 crystals, our DFT code and VASP agreed within 0.05 eV on a centre and 1 point on a share nine times in ten, but another choice of orbitals often changes a share by 10 to 60% of itself, and typically moves a centre by 0.1 eV, or by 0.3 for an early metal's d and 0.7 for a metal's p."}, "notes": ["Our DFT code projects the states on free atoms' orbitals, made orthogonal by Löwdin's method, and our own script averages over energy, so counts and shares are approximate.", "A shell's centre is the mean energy of the middle 80% of its filled states, over all its element's atoms, and its marks are the means around their 10% and 90% points. Its count includes its share of the bonds, so a formally empty shell has one too.", "Energies are from the Fermi level, and states are counted down to −12 eV, or −17 for Nb 4d. A shell may have gaps between its marks, so its centre is a mean and needn't be a level. Weight in a distant band can pull a mark far out, and the centre too.", "Densities of states are of both spins, and are converged to about 5%, except beside narrow peaks and in dips. Those at the Fermi level are averaged over about 0.1 eV, so beside a steep edge they take in its tail.", "The rest of the states lies in shells that aren't named, such as most elements' outer s, or in no orbital, as between the atoms. Most metals' empty p shells aren't projected on, so their neighbours' counts and shares take in part of that weight."], "values": {"filled_shells": {"Nb 4d": {"electrons_per_atom": 4.6, "centre_eV": -2.7, "lower_mark_eV": -5.5, "upper_mark_eV": -0.7}, "Cu 3d": {"electrons_per_atom": 9.7, "centre_eV": -3.67, "lower_mark_eV": -4.8, "upper_mark_eV": -2.5}}, "states_at_the_fermi_level_per_eV_per_atom": 0.25, "mean_states_per_eV_per_atom_in_ranges_from_the_fermi_level": {"−1.5 to 0 eV": 0.53, "−0.3 to 0 eV": 0.22, "0 to 0.3 eV": 0.35, "0 to 1.5 eV": 0.72}, "shares_at_the_fermi_level_percent": {"Nb 4d": 70, "Cu 3d": 13, "the rest": 17}, "states_at_the_fermi_level_per_eV_per_atom_of_its_element": {"Nb 4d": 0.53, "Cu 3d": 0.048}}, "structure": {"cell": {"a": 4.261, "c": 2.576}, "sites": [["Nb", "1a", 0, 0, 0], ["Cu", "2d", "1/3", "2/3", 0.5]], "relaxed_in": "r²SCAN", "starting_structure": "a calculated one, made by putting other elements into a structure from the Materials Project or the Crystallography Open Database and relaxing it with the learned potential PET-OMat"}, "ground_state": {"method": "r²SCAN", "program": "our DFT code", "energy_above_hull_meV_per_atom": 0, "magnetic_order": "none"}, "notes_on_the_results": {"notes": ["Within 1.5 eV of the Fermi level the density of states, per eV and atom and averaged over about 0.1 eV, is highest (1.17) at +1.20 eV. Within 1.5 eV of the Fermi level it is lowest (0.22) at −0.20 eV."]}, "run_times": {"this_property": ["Our DFT code, r²SCAN single point with density of states (3 atoms, 1,400 k-points, 8,100-point k-mesh for the density of states): 10 s on 4 vCPUs (AMD EPYC)."]}}